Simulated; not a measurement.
{"material": "amorphous Y₀.₆Be₀.₄O₁.₃ on 4H-SiC", "family": "amorphous insulators on GaN and silicon carbide", "design": {"channel": "4H-SiC", "host": "Y", "guest": "Be", "share": 0.4, "nitrogen": 0}, "what": "one cell of amorphous Y₀.₆Be₀.₄O₁.₃", "formula": "Be20Y30O65", "method": "Quenched from the melt with the learned potential PET-MAD, which also gave the vibrations, and relaxed with its cell in r²SCAN (our DFT code). The gap with vibrations is from one snapshot, so its difference from the gap at rest is noisy. A gap is at Γ. It passes over one filled level for every 20 anions, and up to as many empty ones that are spread over fewer than ten atoms. The optical permittivity is from r²SCAN in VASP.", "check_against_measurements": {"summary": "Barriers for holes were compared with 18 photoemission values from three groups, mostly of simple oxides on GaN. A change of insulator within one group's values was 0.63 eV off, against 1.03 eV for predicting no change, but among the metal oxides alone it was hardly better than predicting no change. Barriers for electrons failed the same check (1.6 eV off, no better than no change), and oxynitrides, the interface's own dipole and the other properties are unchecked.", "properties": {"barrier for holes": {"bar": "missed, with an error in a change of 0.63 eV, where 0.5 was allowed and predicting no change gives 1.03", "least_change_taken_as_resolved": "0.65 eV"}}, "failed": {"barrier for electrons": "an error in a change of 1.63 eV, against a bar of 0.50 and 1.60 for predicting no change"}}, "known_limit": "Against 12 measured cases on GaN and SiC, ten of this method's conduction edges were within about 0.8 eV, as often high as low. MgO's was about 3 eV too low, and that of an oxide of Al and Ti 1.5 eV too high. So a change in the barrier for electrons between insulators was no better than predicting none.", "caveats": ["By our own rule, a cell is partly crystallised if its cations' strongest Bragg peak is over half a perfect crystal's. Glassy ones have 0.15 to 0.4 of it, and some lie between.", "The hybrid's gaps of these glasses can miss those of real films by about 2 eV either way. Silica's is 9.9 eV against a measured 8.9 (Afanas'ev and Stesmans, 2000), and MgO's barriers on GaN are 2.3 eV for holes and 0.1 for electrons, against a measured 1.2 and 2.8 (Supardan and colleagues, 2019)."], "quench_ps": 14.7, "partly_crystallised": false, "density_g_cm3": 4.519, "optical_permittivity_zz": 3.526, "gap_ev": {"r2scan": 4.376, "hse06": 5.431, "dielectric_dependent_pbe0": 6.476, "dielectric_dependent_pbe0_with_vibrations": 5.968}, "cations": {"Be": {"anions_around": 3.65, "median_bond_angstrom": 1.611}, "Y": {"anions_around": 6.867, "median_bond_angstrom": 2.311}}, "largest_force_left_ev_angstrom": 0.05, "structure_from_learned_potential": {"lattice_angstrom": [[11.275, 0.0, 0.0], [0.0, 11.275, 0.0], [0.0, 0.0, 11.275]], "sites_fractional": [["Be", 0.2506, 0.4361, 0.8612], ["O", 0.3891, 0.1029, 0.1921], ["O", 0.7211, 0.9039, 0.1149], ["O", 0.6403, 0.1808, 0.5645], ["O", 0.1197, 0.4739, 0.4867], ["O", 0.1322, 0.1429, 0.7921], ["Be", 0.753, 0.7845, 0.4827], ["Be", 0.3806, 0.3386, 0.2722], ["O", 0.4608, 0.6058, 0.8916], ["Y", 0.6786, 0.5851, 0.3108], ["O", 0.7417, 0.5535, 0.9765], ["O", 0.4555, 0.6008, 0.6373], ["Y", 0.4828, 0.9553, 0.8642], ["Y", 0.1379, 0.696, 0.0256], ["Y", 0.8865, 0.5426, 0.1207], ["O", 0.9064, 0.7374, 0.7824], ["O", 0.4932, 0.8559, 0.0565], ["Y", 0.0443, 0.8414, 0.3503], ["Y", 0.0613, 0.0834, 0.6143], ["O", 0.5693, 0.5949, 0.1302], ["Y", 0.4024, 0.5156, 0.0581], ["Be", 0.0517, 0.5575, 0.2826], ["O", 0.2232, 0.2286, 0.5875], ["O", 0.6968, 0.8034, 0.3463], ["Be", 0.651, 0.495, 0.0665], ["Be", 0.1643, 0.3458, 0.1799], ["O", 0.0679, 0.3428, 0.0717], ["O", 0.3247, 0.6937, 0.1222], ["O", 0.1112, 0.2218, 0.2561], ["O", 0.2766, 0.4914, 0.7343], ["O", 0.0556, 0.6664, 0.2042], ["O", 0.7273, 0.4347, 0.1807], ["Y", 0.6007, 0.7278, 0.6803], ["O", 0.3198, 0.3491, 0.3984], ["Y", 0.3217, 0.2014, 0.7539], ["Y", 0.5003, 0.4492, 0.7714], ["O", 0.3082, 0.3493, 0.156], ["O", 0.8535, 0.3246, 0.8375], ["O", 0.6705, 0.5402, 0.7151], ["Be", 0.0959, 0.4511, 0.9722], ["Be", 0.0376, 0.1989, 0.1384], ["O", 0.9956, 0.5526, 0.9654], ["Y", 0.8191, 0.0075, 0.4295], ["O", 0.4688, 0.8862, 0.3583], ["O", 0.2167, 0.8913, 0.2771], ["O", 0.3853, 0.1275, 0.4539], ["Y", 0.898, 0.9857, 0.0674], ["Be", 0.8005, 0.2117, 0.2146], ["O", 0.6404, 0.054, 0.367], ["O", 0.2949, 0.8286, 0.9366], ["Be", 0.1778, 0.599, 0.4753], ["Be", 0.5507, 0.2156, 0.6676], ["Y", 0.0054, 0.2285, 0.9126], ["Y", 0.5204, 0.0075, 0.5254], ["O", 0.5121, 0.6628, 0.3767], ["Be", 0.5628, 0.7906, 0.3681], ["O", 0.7917, 0.6964, 0.1733], ["O", 0.007, 0.553, 0.6929], ["Y", 0.6537, 0.7407, 0.02], ["Y", 0.9324, 0.614, 0.5203], ["Be", 0.7797, 0.8288, 0.2266], ["O", 0.2232, 0.5239, 0.9733], ["Y", 0.2449, 0.0771, 0.3211], ["O", 0.8312, 0.0721, 0.8954], ["O", 0.8321, 0.4432, 0.5874], ["O", 0.8291, 0.2209, 0.3514], ["O", 0.4803, 0.0933, 0.7073], ["O", 0.6356, 0.4466, 0.4641], ["O", 0.8623, 0.0679, 0.6153], ["O", 0.6836, 0.8791, 0.5728], ["O", 0.8906, 0.9217, 0.2577], ["O", 0.5685, 0.3739, 0.0318], ["O", 0.3329, 0.0806, 0.9096], ["O", 0.4382, 0.8369, 0.7083], ["O", 0.667, 0.2099, 0.179], ["Y", 0.823, 0.9291, 0.7474], ["Y", 0.118, 0.3917, 0.6609], ["O", 0.6595, 0.8376, 0.8394], ["Y", 0.9911, 0.3284, 0.3887], ["Y", 0.4043, 0.2103, 0.0362], ["Y", 0.8417, 0.5212, 0.811], ["O", 0.0183, 0.8534, 0.9787], ["O", 0.5131, 0.3626, 0.2675], ["Y", 0.3227, 0.6862, 0.7732], ["Y", 0.5604, 0.0068, 0.1859], ["O", 0.4434, 0.3151, 0.6147], ["O", 0.1283, 0.7275, 0.814], ["O", 0.5611, 0.0975, 0.9902], ["O", 0.1332, 0.4479, 0.2716], ["O", 0.8933, 0.1882, 0.1202], ["O", 0.9883, 0.2646, 0.5739], ["O", 0.7329, 0.6483, 0.5184], ["O", 0.9254, 0.5209, 0.3358], ["Be", 0.3405, 0.2488, 0.5111], ["Be", 0.0153, 0.8199, 0.8364], ["O", 0.1181, 0.3746, 0.8538], ["O", 0.0254, 0.9377, 0.7606], ["Y", 0.6998, 0.2204, 0.9473], ["O", 0.0771, 0.094, 0.0457], ["Be", 0.2205, 0.4492, 0.3804], ["O", 0.1081, 0.7079, 0.4787], ["Be", 0.0249, 0.6646, 0.7591], ["Be", 0.6136, 0.3425, 0.1659], ["Y", 0.1644, 0.9838, 0.9098], ["Be", 0.3753, 0.7939, 0.0407], ["O", 0.6215, 0.2786, 0.775], ["O", 0.2877, 0.5779, 0.3989], ["O", 0.0677, 0.0194, 0.4334], ["O", 0.3615, 0.3454, 0.8894], ["Be", 0.7114, 0.5115, 0.5716], ["Y", 0.801, 0.2606, 0.653], ["O", 0.8892, 0.814, 0.4808], ["Y", 0.6313, 0.2536, 0.3865], ["Y", 0.3367, 0.7464, 0.3059], ["Y", 0.449, 0.4957, 0.4835]]}, "structure_after_r2scan": {"lattice_angstrom": [[11.49, -0.064, 0.115], [-0.064, 11.104, -0.027], [0.115, -0.027, 11.197]], "sites_fractional": [["Be", 0.2524, 0.4366, 0.8589], ["O", 0.3931, 0.1106, 0.1966], ["O", 0.7194, 0.9064, 0.1169], ["O", 0.6419, 0.1753, 0.5666], ["O", 0.1186, 0.4717, 0.485], ["O", 0.1335, 0.1402, 0.7923], ["Be", 0.7521, 0.7832, 0.4818], ["Be", 0.3821, 0.3332, 0.2708], ["O", 0.4612, 0.61, 0.8886], ["Y", 0.6763, 0.5848, 0.3113], ["O", 0.7431, 0.5545, 0.976], ["O", 0.4588, 0.5987, 0.6373], ["Y", 0.4791, 0.9546, 0.8662], ["Y", 0.1397, 0.6962, 0.0251], ["Y", 0.8864, 0.5459, 0.1201], ["O", 0.9075, 0.7331, 0.7883], ["O", 0.4919, 0.8553, 0.0572], ["Y", 0.0415, 0.8462, 0.3456], ["Y", 0.0589, 0.0814, 0.6152], ["O", 0.5689, 0.5942, 0.1282], ["Y", 0.4033, 0.5165, 0.0555], ["Be", 0.0532, 0.5578, 0.28], ["O", 0.2245, 0.2276, 0.5872], ["O", 0.6933, 0.8049, 0.3481], ["Be", 0.6518, 0.495, 0.0663], ["Be", 0.1695, 0.3475, 0.1796], ["O", 0.073, 0.343, 0.0729], ["O", 0.3236, 0.6917, 0.1236], ["O", 0.1142, 0.2221, 0.2552], ["O", 0.2765, 0.4903, 0.7297], ["O", 0.0508, 0.668, 0.2006], ["O", 0.7255, 0.4352, 0.18], ["Y", 0.5997, 0.7279, 0.6801], ["O", 0.3183, 0.3464, 0.397], ["Y", 0.32, 0.2027, 0.7537], ["Y", 0.5031, 0.4492, 0.7689], ["O", 0.3116, 0.3512, 0.1552], ["O", 0.854, 0.323, 0.8364], ["O", 0.6708, 0.5419, 0.7157], ["Be", 0.0991, 0.4505, 0.9721], ["Be", 0.0403, 0.2029, 0.1378], ["O", 0.9991, 0.5504, 0.9639], ["Y", 0.8081, 0.0076, 0.4322], ["O", 0.4678, 0.8851, 0.359], ["O", 0.2176, 0.892, 0.2752], ["O", 0.3884, 0.1256, 0.4567], ["Y", 0.8975, 0.9877, 0.069], ["Be", 0.8011, 0.2153, 0.2165], ["O", 0.6361, 0.0525, 0.367], ["O", 0.2983, 0.8275, 0.9361], ["Be", 0.174, 0.5999, 0.4755], ["Be", 0.5518, 0.2139, 0.6694], ["Y", 0.0038, 0.2284, 0.9124], ["Y", 0.5169, 0.0035, 0.5298], ["O", 0.5109, 0.6599, 0.3747], ["Be", 0.5605, 0.7897, 0.367], ["O", 0.7898, 0.6981, 0.1747], ["O", 0.0072, 0.5517, 0.6903], ["Y", 0.6529, 0.7423, 0.0203], ["Y", 0.9303, 0.6138, 0.5182], ["Be", 0.7763, 0.8318, 0.2277], ["O", 0.2255, 0.5258, 0.9705], ["Y", 0.2468, 0.0801, 0.3255], ["O", 0.8297, 0.0711, 0.8983], ["O", 0.8299, 0.4441, 0.5877], ["O", 0.8255, 0.2221, 0.3552], ["O", 0.4781, 0.0943, 0.7106], ["O", 0.6341, 0.4454, 0.467], ["O", 0.8626, 0.0663, 0.6158], ["O", 0.6839, 0.8799, 0.5725], ["O", 0.8866, 0.9255, 0.2593], ["O", 0.5698, 0.3716, 0.0326], ["O", 0.331, 0.0815, 0.9112], ["O", 0.4392, 0.839, 0.7021], ["O", 0.6706, 0.2084, 0.1783], ["Y", 0.8228, 0.9271, 0.7497], ["Y", 0.1184, 0.3907, 0.66], ["O", 0.6571, 0.8378, 0.8384], ["Y", 0.9931, 0.3252, 0.3872], ["Y", 0.4075, 0.2118, 0.0347], ["Y", 0.8398, 0.5227, 0.8084], ["O", 0.0183, 0.8527, 0.9821], ["O", 0.513, 0.3597, 0.2696], ["Y", 0.3234, 0.6853, 0.7717], ["Y", 0.5595, 0.0085, 0.1863], ["O", 0.4459, 0.314, 0.6132], ["O", 0.1281, 0.731, 0.812], ["O", 0.5594, 0.0973, 0.9884], ["O", 0.1407, 0.4537, 0.2694], ["O", 0.8971, 0.1936, 0.1236], ["O", 0.9888, 0.2641, 0.5745], ["O", 0.7335, 0.6466, 0.5164], ["O", 0.9296, 0.5155, 0.333], ["Be", 0.3416, 0.2475, 0.5112], ["Be", 0.0125, 0.8201, 0.8396], ["O", 0.123, 0.3714, 0.8537], ["O", 0.0197, 0.9382, 0.7629], ["Y", 0.6993, 0.2211, 0.947], ["O", 0.0744, 0.0943, 0.0441], ["Be", 0.2222, 0.4493, 0.3808], ["O", 0.1021, 0.7076, 0.4688], ["Be", 0.0265, 0.6613, 0.7631], ["Be", 0.6137, 0.3406, 0.1668], ["Y", 0.1636, 0.9829, 0.9095], ["Be", 0.3756, 0.7921, 0.0409], ["O", 0.6226, 0.2794, 0.7749], ["O", 0.2883, 0.5802, 0.4075], ["O", 0.0773, 0.0212, 0.4337], ["O", 0.3639, 0.3492, 0.8888], ["Be", 0.7104, 0.5108, 0.5717], ["Y", 0.8006, 0.2592, 0.6512], ["O", 0.8865, 0.8149, 0.4787], ["Y", 0.6287, 0.2518, 0.389], ["Y", 0.3356, 0.7481, 0.3081], ["Y", 0.448, 0.4929, 0.4816]]}, "run_times": ["r²SCAN and HSE06 on the channel's crystal in our DFT code (8 atoms): 8 s on 16 vCPUs (Intel Xeon).", "melt, quench and vibrations of the glass with PET-MAD, 6 runs (115 atoms): 3,031 to 3,134 s each on 4 vCPUs (AMD EPYC).", "r²SCAN relaxation of the glass in our DFT code, 6 runs (115 atoms): 94 to 575 s each on 16 vCPUs (AMD EPYC, Intel Xeon).", "levels of the glass in our DFT code, once with HSE06 and twice with dielectric-dependent PBE0, 6 runs (115 atoms): 187 to 398 s each on 16 vCPUs (AMD EPYC, Intel Xeon).", "melt and quench of the insulator on the channel with PET-MAD, 10 runs (288 atoms): 1,292 to 1,453 s each on 16 vCPUs (AMD EPYC).", "r²SCAN relaxation of the stack in our DFT code, 10 runs (384 atoms): 133 to 909 s each on 16 vCPUs (AMD EPYC, Intel Xeon)."]}